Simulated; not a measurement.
{"formula": "Ta4BC", "space_group": "P2/m", "property": "optical response and colour of a metal", "method": {"name": "r²SCAN", "program": "dft", "known_error": "In our tests on 21 metals, its reflectance near 633 nm missed the measured one by 4 percentage points in the median, but by 19 to 28 in copper, TiN and AuAl₂, and in an earlier test by 38 in VN."}, "notes": ["The spectrum is that of independent particles, without local fields or spin–orbit coupling. The free electrons' damping isn't calculated, but taken as 0.1 eV. The transitions between bands are smeared by 0.1 eV, and their lifetimes, which would smooth peaks and dips, are left out.", "A reflectance is a flat surface's at normal incidence, and the colour is that of its mirror reflection in daylight. They and ε are means over polarisations. The film is free-standing and has that mean ε, and the sunlight is AM1.5G. The sphere is far smaller than the wavelength, and a value for a range is a mean over photon energy.", "The lowest plasmon is taken as the first energy at which ε₁ rises through zero with an ε₂ under 2, or under 5 if that zero is sharp. The strongest peak of energy loss can lie far higher. Over 8 eV ε₁ often grazes zero, so the plasmon can be many eV wide, and another zero could have counted. Its energy hasn't been tested against measurement."], "structure": {"cell": {"a": 4.992, "b": 3.125, "c": 5.449, "beta": 90.92}, "sites": [["Ta", "2m", 0.2533, 0, 0.3396], ["Ta", "2n", 0.2592, 0.5, 0.8343], ["B", "1a", 0, 0, 0], ["C", "1f", 0, 0.5, 0.5]], "relaxed_in": "r²SCAN", "starting_structure": "a calculated one from the Alexandria database"}, "values": {"unscreened_plasma_energy_of_free_electrons_eV": 4.13, "least_unscreened_plasma_energy_over_polarisations_eV": 3.89, "polarisation_of_plasmon_and_onset": "in the direction in which the crystal conducts best", "lowest_plasmon_eV": 21.92, "interband_onset_eV": null, "reflectance_percent": {"450 nm": 49, "550 nm": 49, "633 nm": 50, "650 nm": 50}, "permittivity_at_633_nm": {"ε1": 7.0, "ε2": 20}, "interband_ε2": {"0.5 eV": 18, "0.75 eV": 28, "1 eV": 27, "1.25 eV": 26, "1.5 eV": 22, "2 eV": 20, "3 eV": 17, "5 eV": 11}, "colour_CIELAB": {"L*": 76, "a*": 0, "b*": 1, "C*": 1}, "sunlight_absorbed_by_an_opaque_piece_percent": 47, "daylight_through_a_10_nm_film_percent": 22, "width_of_hyperbolic_range_eV": 0.0, "absorption_of_a_small_sphere_in_water_um2_per_um3": {"400 to 700 nm": 11, "700 to 1350 nm": 5.0}, "mean_interband_ε2_from_800_to_2500_nm": 25}, "ground_state": {"method": "r²SCAN", "program": "dft", "energy_above_hull_meV_per_atom": 85, "magnetic_order": "none"}, "notes_on_the_results": {"notes": ["The free electrons' plasma energy is 4.13 eV (4.6 nearly perpendicular to the ab plane, 3.9 at 5° from a and 3.9 along b). The plasmon is given for light polarised in the direction in which the crystal conducts best. That polarisation's ε₁ first rises through zero at 0.82 eV, but with an ε₂ of 29 that is too damped to count as a plasmon. The lowest zero that is sharp, or has little loss, is the plasmon at 21.92 eV.", "Up to 8 eV, the mean ε₂ of the transitions between bands has a local peak of 27 at 0.8 eV. For light polarised in the direction in which the crystal conducts best, the ε₂ of the transitions between bands is already over 1 at 0.3 eV, the lowest energy that is looked at, so no onset is given. A clear window, in which it stays under 1 just above the plasmon, is looked for only where the plasmon lies under 5 eV.", "At 633 nm, depending on the polarisation, the reflectance runs from 48 to 51%, a contrast of 4 points by the unrounded values.", "The absorption of a small sphere of it in water has no strong, clear peak between 0.5 and 5 eV, but rises to 40 μm² per μm³ by 5 eV. The sphere's plasmon needs ε₁ near −3.5 and a small ε₂.", "From 5.14 eV to 6.69 eV, ε₁ is negative for one polarisation and positive for another, and that is the widest of several such stretches. But to count as hyperbolic it has to be larger in size than ε₂ in both, and no such range is 0.05 eV wide. Within that stretch it comes nearest at 6.36 eV, where ε is −2.1 + 8.0i along b and 1.3 + 10i at 6° from a."]}, "run_times": {"this_property": ["r²SCAN single point with independent-particle optics (6 atoms, 672 k-points, 168-point k-mesh for the optics, 77 bands, k·p interpolation between the k-points): 41 s on 4 vCPUs (AMD EPYC)."]}}